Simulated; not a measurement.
{"formula": "SrO", "space_group": "Pm-3m", "property": "spin–orbit splittings at the band edges", "method": {"name": "r²SCAN with spin–orbit coupling", "program": "dft", "known_error": "In our tests on 11 semiconductors with no atom heavier than tellurium, r²SCAN's split-off energies were typically 5% under the measured ones (in Carrier and Wei, arXiv:cond-mat/0403409), while its gaps are usually too narrow, and its spin splittings have had only one test against measurement (Sakano et al., arXiv:1205.3005)."}, "notes": ["The bands, and so the gap, were made self-consistent with spin–orbit coupling, with no atom moved.", "The crystal has an inversion, which with time reversal keeps every level twofold, so no band's spins are split.", "The remaining notes are on the crystal's structure and ground state.", "The gap in r²SCAN is typically 20 to 30% too narrow, by our tests."], "structure": {"cell": {"a": 3.103}, "sites": [["Sr", "1a", 0, 0, 0], ["O", "1b", 0.5, 0.5, 0.5]], "relaxed_in": "r²SCAN", "starting_structure": "a calculated one from the Open Quantum Materials Database"}, "values": {"r²SCAN_gap_without_the_coupling_eV": 3.31, "r²SCAN_gap_with_the_coupling_eV": 3.31, "valence_top_at": "M", "conduction_bottom_at": "Γ", "valence_spin_splitting_meV": 0, "valence_spin_splitting_coefficient_α_eV_Å": 0, "conduction_spin_splitting_meV": 0, "conduction_spin_splitting_coefficient_α_eV_Å": 0}, "measured": ["Measured on SrO (Fm-3m): band gap 5.7 eV.", "Measured on SrO (phase not stated): band gap 5.7 eV (indirect, approximate)."], "ground_state": {"method": "r²SCAN", "program": "dft", "energy_above_hull_meV_per_atom": 381, "magnetic_order": "none"}, "notes_on_the_results": {"notes": ["Without the coupling, neither edge is a threefold level that lies clear of the other bands, so no split-off energy is given.", "The remaining notes are on the crystal's structure and ground state.", "The crystal lies 381 meV per atom above another structure of this formula, a measured one (COD 7200689) in space group Fm-3m."]}, "run_times": {"this_property": ["r²SCAN+SOC single point with band energies (2 atoms, 500 k-points, with a search for the band edges over many further k-points): 3 s on 4 vCPUs (AMD EPYC)."]}}